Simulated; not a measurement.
{"formula": "InSbS3", "space_group": "C2/m", "property": "relaxed structure and formation energy", "method": {"name": "r²SCAN+rVV10", "program": "dft", "known_error": "On layered crystals in our tests, it missed measured formation enthalpies by 0.08 eV per atom and volumes by 1.9% on average. Its competing phases and elements may have used any of our builds. Put on one zero, their energies agreed within 0.13 meV per atom in nine of ten, but about one magnetic run in fifty ended in another state."}, "notes": ["The values with spin–orbit coupling rest on a further run, with no atom moved. All the others leave it out.", "The hull is built from a list of measured and predicted phases of these elements, in the same method. Most of those were relaxed by a learned potential and then loosely by DFT, which in a few left the potential's cell as it was.", "A label such as S1 counts that element's sites, in the structure's order.", "The formation energy is relative to fcc In, rhombohedral Sb and orthorhombic S₈.", "The gap in r²SCAN+rVV10 is typically 20 to 30% too narrow, by our tests."], "caution": "Some of these results are doubtful; see the notes after them.", "structure": {"cell": {"a": 18.943, "b": 3.984, "c": 6.471, "beta": 93.37}, "sites": [["In", "4i", 0.1053, 0, 0.0679], ["Sb", "4i", 0.4043, 0, 0.4342], ["S", "4i", 0.0165, 0, 0.7559], ["S", "4i", 0.1734, 0, 0.4185], ["S", "4i", 0.3317, 0, 0.0951]], "relaxed_in": "r²SCAN+rVV10", "before_relaxation": {"source": "a calculated one from the Alexandria database", "space_group": "C2/m", "cell": {"a": 20.361, "b": 4.023, "c": 6.535, "beta": 92.49}, "sites": [["In", "4i", 0.0995, 0, 0.0599], ["Sb", "4i", 0.4105, 0, 0.4393], ["S", "4i", 0.0156, 0, 0.7542], ["S", "4i", 0.1622, 0, 0.4078], ["S", "4i", 0.3414, 0, 0.1058]]}}, "values": {"formation_energy_eV_per_atom": -0.458, "energy_above_hull_meV_per_atom": 99, "cohesive_energy_eV_per_atom": 3.39, "band_gap_eV": 1.31, "gap_is_direct": false, "least_direct_gap_eV": 1.53, "density_g_per_cm3": 4.53, "volume_Å3_per_atom": 24.37, "magnetic_order": "none", "formation_energy_with_spin_orbit_eV_per_atom": -0.452, "band_gap_with_spin_orbit_eV": 1.28, "least_direct_gap_with_spin_orbit_eV": 1.49, "dimensions_of_bonding": 2, "is_polar": false, "nearest_neighbours_Å": {"Sb–S": 2.52, "In–S": 2.54}, "neighbours": {"In": "5 S at 2.54 to 2.63 Å [distorted InS₅ trigonal bipyramid]", "Sb": "5 S (1 at 2.52, 2 at 2.68 and 2 at 2.82 Å) [SbS₅ square pyramid]", "S1": "2 In at 2.55 and 2.63 Å and 2 Sb at 2.82 Å", "S2": "1 In at 2.54 Å and 2 Sb at 2.68 Å", "S3": "1 Sb at 2.52 Å and 2 In at 2.58 Å"}, "shortest_distances_of_other_pairs_Å": {"Sb–Sb": 3.68, "In–Sb": 3.8, "In–In": 3.98}, "lowest_mixture_of_other_formulas": [{"formula": "In2S3", "space_group": "I4_1/amd", "share_of_atoms": 0.5, "formation_energy_eV_per_atom": -0.772, "structure_is_from": "the Materials Project"}, {"formula": "Sb2S3", "space_group": "Pnma", "share_of_atoms": 0.5, "formation_energy_eV_per_atom": -0.319, "structure_is_from": "the Materials Project"}], "energy_above_that_mixture_meV_per_atom": 88}, "notes_on_the_results": {"notes": ["DFT reaches this structure both by itself and after a learned potential has taken the relaxation's first steps. Its relaxation looked for no distortion of lower symmetry, except any that an order of spins or orbitals brings. A separate calculation of its harmonic phonons, in the same method, gave an imaginary mode. That may mean that the crystal would distort at 0 K. These values are for the structure as given.", "Through its 5 S, In shares edges with 1 In and 2 Sb, and corners with 2 In (In–S–In 101°) and 4 Sb. Through its 5 S, Sb shares edges with 2 In and 2 Sb, and corners with 4 In.", "The strongest bonds, judged by their lengths, form layers, and the shortest contact between those is S–S at 3.63 Å.", "The crystal lies 99 meV per atom above another structure of this formula, one from the Materials Project in space group Pnma. That structure has a formation energy of −0.557 eV per atom and 23.7 Å³ per atom, and is listed with 20 atoms in its primitive cell. On its own mesh of k-points, that structure's gap is 1.7 eV in r²SCAN+rVV10. The Materials Project or the COD lists a sample in that space group.", "No moments survive from a start with parallel spins.", "The band gap is indirect, from a point near k = (0, 0.26, 0.49) to a point near k = (0.71, 0, 0.04). The least direct gap lies at Γ. Here k is in the reciprocal axes of the conventional cell."]}, "run_times": {"relaxation_and_ground_state": ["The learned potential PET-MAD, first guess at the structure, which DFT may not use (10 atoms): 14 s on 4 vCPUs (AMD EPYC).", "r²SCAN+rVV10 single point, 3 runs (10 atoms): from 9 s (36 k-points, spin-polarised) to 12 s (25 k-points) on 4 vCPUs, summing to 31 s.", "r²SCAN+rVV10 relaxation, 2 runs (10 atoms): 7 s (160 k-points, 2 steps) and 11 s (36 k-points, 10 steps) on 16 vCPUs (AMD EPYC).", "r²SCAN+rVV10 relaxation, 2 runs (10 atoms, 25 k-points): 9 s (4 steps) and 14 s (8 steps) on 4 vCPUs (AMD EPYC).", "r²SCAN+rVV10 single point with band energies (10 atoms, 36 k-points, bands at 89 k-points): 7 s on 16 vCPUs (AMD EPYC).", "r²SCAN+rVV10 single point with band energies, 2 runs (10 atoms, 36 k-points): 9 s (bands at 32 k-points) and 18 s (bands at 26 k-points) on 4 vCPUs.", "r²SCAN+rVV10+SOC single point with band energies (10 atoms, 25 k-points, bands at 11 k-points): 7 s on 16 vCPUs (AMD EPYC).", "Together these used 15 vCPU-minutes."]}}